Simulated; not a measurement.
{"material": "P6₃/mmc Pt₂B(0001) on P6₃/mmc PtSb(10-11)", "family": "joints between two conductors", "design": {"substrate": "PtSb", "film": "Pt2B", "fit": 1}, "method": "One abrupt interface between two stoichiometric slabs in vacuum, at 0 K, with the film strained to the substrate. Indices are on the axes of each space group's standard setting. Each crystal was relaxed beforehand in r²SCAN+rVV10 in VASP. The learned potential PET-MAD ranked its faces and endings, and with D3 chose the arrangement, and but for magnetic metals and some other magnets set the film's thinning and inner displacements and each slab's far face, which DFT holds as they are. r²SCAN+rVV10 in our DFT code (PAW, 480 eV, dipole correction) relaxed up to 6 Å on each side of the interface, and the same atoms of each slab alone, for up to three pairs of endings. The values are those of the pair with the highest work of separation less the cost of its two cuts, which is the potential's less what the bare slabs gain in DFT.", "check_against_measurements": {"summary": "The works were compared with published values for 30 pairs. The 6 pairs of solid elements, whose values rest on estimated surface energies, were 0.27 J/m² off (root mean square), but the 24 of a metal on a carbide, nitride or boride, mostly measured as liquid drops and then raised by 28% (the median by which the solid metals' calculated surface energies exceed their liquids' measured surface tensions), were 1.3 J/m² too high on average, and their differences hardly beat predicting none (1.15 against 1.26 J/m²). The work functions of 41 faces, nearly all of elements, were 0.31 eV off, and 0.11 eV too low on average. Works between other compounds, and the distance, are unchecked. About a fifth of the library was added after this comparison: most of its magnets, ordered alloys and semimetals, every crystal of over 24 atoms, and those with Pr, Nd or a noble gas.", "properties": {"work of separation": {"bar": "missed, with an error in a change of 1.18 J/m², against a bar of 0.45 and 1.44 for predicting no change", "least_change_taken_as_resolved": "1.45 J/m²"}, "contact potential": {"bar": "missed, with an error in a change of 0.41 eV, against a bar of 0.30 and 0.82 for predicting no change", "least_change_taken_as_resolved": "0.45 eV"}}}, "warnings": ["Nothing tests how far the two crystals would react in time, or whether this interface could be grown. Other faces, endings or oxygen contents can give very different values."], "substrate": {"formula": "PtSb", "space_group": "P6_3/mmc", "lattice_lengths_A": [4.16, 4.16, 5.52], "face": "(10-11)", "cells_in_the_ending": 1, "outer_planes_before_relaxing": "Pt, PtSb at 1.4 Å, Sb at 1.8 Å", "on_the_relaxed_bare_face": "each element's outermost atom lies at a depth of 0.0 Å for Pt and 0.7 Å for Sb", "bare_work_function_eV": 5.01}, "film": {"formula": "Pt2B", "space_group": "P6_3/mmc", "lattice_lengths_A": [2.923, 2.923, 10.326], "face": "(0001)", "cells_in_the_ending": 1, "outer_planes_before_relaxing": "Pt, B at 1.4 Å, Pt at 2.8 Å", "on_the_relaxed_bare_face": "each element's outermost atom lies at a depth of 0.0 Å for Pt and 1.3 Å for B", "note": "The lattice lengths are the unstrained crystal's, and the bare levels the strained film's.", "bare_work_function_eV": 5.38}, "fit": "18 cells of Pt₂B(0001) on 5 of PtSb(10-11), with [11-20] along [1-10-1], in 137.1 Å² and 242 atoms; the film is strained by +4.9% and −1.9% in the plane and −1.3% along its normal", "values": {"work_of_separation_J_per_m2": 2.78, "shortest_distance_across_A": 2.57, "contact_potential_eV": 0.37}, "standard_errors": {"work_of_separation_J_per_m2": 0.03, "contact_potential_eV": 0.17, "shortest_distance_across_A": 0.01}, "definitions": {"work_of_separation_J_per_m2": "The energy to part the interface into two relaxed slabs, with the film still strained.", "shortest_distance_across_A": "The shortest distance between an atom of the substrate and one of the film.", "contact_potential_eV": "The film's work function less the substrate's, on the bare faces that join.", "standard_errors": "Rough allowances for tied endings, a field in a slab, charge in r²SCAN's bands or a semimetal's gap on the k-mesh. They aren't statistical, and leave out the method's own error."}, "search": ["the learned potential PET-MAD, with D3's dispersion, relaxed 32 placings of 2 pairs of endings, and has a work of separation of 2.57 J/m² for this one", "PtSb ends, before relaxing and in one cell of its face, in Pt, PtSb at 1.4 Å, Sb at 1.8 Å", "Pt₂B ends, before relaxing and in one cell of its face, in Pt, B at 1.4 Å, Pt at 2.8 Å"], "other_endings": ["in the same DFT with PtSb ending in PtSb, Sb at 0.5 Å, Pt at 1.8 Å, which ranks 0.06 J/m² behind: contact potential +0.70 eV and work of separation 2.72 J/m², with a bare work function of 4.68 eV for PtSb and Pt–Sb nearest across (its joined cell's furthest atom, of Sb, moved 0.33 Å)", "another pair of endings ties with the first, in this ranking or in the potential's alone, so its values could have come first"], "bonding": "shortest distance across 2.57 Å (Pt–Pt, the film's atom first); contacts within 1.17 times their covalent radii and 0.7 Å of both atoms' shortest: Pt–Pt 11.7 per nm² at 2.57–3.17 Å, Pt–Sb 6.6 per nm² at 2.63–3.17 Å", "structure": {"cell_A": [[-6.24, -6.592, 0.0], [8.32, -13.184, 0.0], [0.0, 0.0, 38.4]], "symbols": "Sb Pt Sb Pt Sb Pt Sb Pt Sb Pt Sb Pt Sb Pt Sb Pt Sb Pt Sb Pt Sb Pt Sb Pt Sb Pt Sb Pt Sb Pt Sb Pt Sb Pt Sb Pt Sb Pt Sb Pt Sb Pt Sb Pt Sb Pt Sb Pt Sb Pt Sb Pt Sb Pt Sb Pt Sb Pt Sb Pt Sb Pt Sb Pt Sb Pt Sb Pt Sb Pt Sb Pt Sb Pt Sb Pt Sb Pt Sb Pt Pt B Pt Pt B Pt Pt B Pt Pt B Pt Pt B Pt Pt B Pt Pt B Pt Pt B Pt Pt B Pt Pt B Pt Pt B Pt Pt B Pt Pt B Pt Pt B Pt Pt B Pt Pt B Pt Pt B Pt Pt B Pt Pt B Pt Pt B Pt Pt B Pt Pt B Pt Pt B Pt Pt B Pt Pt B Pt Pt B Pt Pt B Pt Pt B Pt Pt B Pt Pt B Pt Pt B Pt Pt B Pt Pt B Pt Pt B Pt Pt B Pt Pt B Pt Pt B Pt Pt B Pt Pt B Pt Pt B Pt Pt B Pt Pt B Pt Pt B Pt Pt B Pt Pt B Pt Pt B Pt Pt B Pt Pt B Pt Pt B Pt Pt B Pt Pt B Pt Pt B Pt Pt B Pt Pt B Pt", "substrate_atoms": 80, "positions_from_the_learned_potential_A": [[2.08, -11.73, 6.58], [-0.0, -9.97, 7.04], [2.08, -8.32, 7.03], [-0.01, -12.45, 8.31], [0.0, -10.01, 9.63], [2.08, -8.21, 9.8], [2.08, -12.97, 10.04], [2.08, -10.53, 11.35], [2.08, -8.13, 12.63], [2.03, -12.9, 12.78], [-0.04, -11.01, 13.08], [-0.01, -8.53, 14.36], [1.89, -12.67, 15.42], [-0.22, -10.85, 15.79], [1.84, -9.31, 16.47], [-0.13, -13.25, 16.91], [-0.0, -5.14, 6.58], [-2.08, -3.38, 7.04], [-0.0, -1.72, 7.03], [-2.09, -5.86, 8.31], [-2.08, -3.42, 9.63], [0.0, -1.61, 9.8], [-0.0, -6.38, 10.04], [-0.0, -3.94, 11.35], [0.02, -1.45, 12.58], [0.01, -6.3, 12.72], [-2.11, -4.39, 13.03], [6.35, -15.19, 14.33], [-0.07, -5.86, 15.3], [-2.26, -4.33, 15.75], [-0.19, -2.62, 16.4], [-1.84, -6.8, 16.88], [6.24, -11.73, 6.58], [4.16, -9.97, 7.04], [-0.0, -14.91, 7.03], [4.15, -12.45, 8.31], [4.16, -10.01, 9.63], [0.0, -14.8, 9.8], [6.24, -12.97, 10.04], [6.24, -10.53, 11.35], [0.03, -14.73, 12.66], [6.2, -12.85, 12.87], [4.12, -11.08, 13.18], [4.2, -8.67, 14.36], [6.04, -12.79, 15.64], [3.85, -10.95, 16.05], [-0.41, -15.8, 16.52], [3.84, -13.79, 16.69], [-2.08, -11.73, 6.58], [2.08, -3.38, 7.04], [-2.08, -8.32, 7.03], [2.07, -5.86, 8.31], [2.08, -3.42, 9.63], [-2.08, -8.21, 9.8], [-2.08, -12.97, 10.04], [-2.08, -10.53, 11.35], [-2.05, -8.05, 12.54], [-2.1, -12.92, 12.81], [2.09, -4.49, 13.07], [-4.04, -8.67, 14.19], [-2.27, -12.73, 15.5], [1.9, -4.16, 15.95], [-2.21, -9.28, 16.33], [1.8, -6.78, 16.78], [-4.16, -5.14, 6.58], [2.08, -16.56, 7.04], [4.16, -14.91, 7.03], [2.07, -19.04, 8.31], [2.08, -16.6, 9.63], [4.16, -14.8, 9.8], [-4.16, -6.38, 10.04], [4.16, -17.12, 11.35], [4.19, -14.68, 12.61], [-4.17, -6.24, 12.84], [2.04, -17.63, 13.24], [2.3, -15.2, 14.43], [-4.02, -6.35, 15.52], [1.57, -17.37, 15.99], [3.9, -16.32, 16.54], [-6.17, -6.66, 16.84], [0.06, -6.27, 31.82], [0.51, -4.62, 30.52], [0.06, -6.27, 29.09], [0.5, -4.66, 26.75], [0.05, -6.31, 25.38], [0.5, -4.66, 24.02], [0.04, -6.24, 21.69], [0.5, -4.63, 20.23], [0.05, -6.33, 18.97], [0.75, -9.2, 31.82], [1.21, -7.55, 30.52], [0.75, -9.2, 29.09], [1.19, -7.59, 26.75], [0.74, -9.24, 25.38], [1.19, -7.59, 24.02], [0.73, -9.2, 21.66], [1.2, -7.53, 20.4], [0.78, -9.2, 18.94], [1.45, -12.13, 31.82], [1.9, -10.48, 30.52], [1.45, -12.13, 29.09], [1.88, -10.52, 26.75], [1.43, -12.17, 25.38], [1.88, -10.52, 24.02], [1.42, -12.12, 21.7], [1.89, -10.48, 20.29], [1.46, -12.14, 18.96], [2.14, -4.07, 31.82], [-3.65, -9.01, 30.52], [2.14, -4.07, 29.09], [-3.66, -9.06, 26.75], [2.13, -4.12, 25.38], [-3.66, -9.06, 24.02], [2.13, -4.08, 21.57], [-3.68, -9.04, 20.28], [2.1, -4.14, 18.81], [2.83, -7.0, 31.82], [3.29, -5.35, 30.52], [2.83, -7.0, 29.09], [3.27, -5.39, 26.75], [2.82, -7.05, 25.38], [3.27, -5.39, 24.02], [2.83, -6.98, 21.79], [3.32, -5.31, 20.22], [2.86, -7.03, 19.13], [3.53, -9.93, 31.82], [3.98, -8.28, 30.52], [3.53, -9.93, 29.09], [3.96, -8.32, 26.75], [3.51, -9.98, 25.38], [3.96, -8.32, 24.02], [3.51, -9.96, 21.62], [3.96, -8.29, 20.47], [3.5, -10.01, 18.85], [4.22, -12.86, 31.82], [4.67, -11.21, 30.52], [4.22, -12.86, 29.09], [4.66, -11.25, 26.75], [4.21, -12.9, 25.38], [4.66, -11.25, 24.02], [4.2, -12.84, 21.75], [4.71, -11.17, 20.29], [4.24, -12.82, 19.06], [4.91, -15.79, 31.82], [5.37, -14.14, 30.52], [4.91, -15.79, 29.09], [5.35, -14.18, 26.75], [4.9, -15.83, 25.38], [5.35, -14.18, 24.02], [4.91, -15.78, 21.68], [5.35, -14.1, 20.41], [4.87, -15.73, 18.95], [-2.71, -5.54, 31.82], [-2.26, -3.89, 30.52], [-2.71, -5.54, 29.09], [-2.28, -3.93, 26.75], [-2.73, -5.58, 25.38], [-2.28, -3.93, 24.02], [-2.75, -5.53, 21.71], [-2.29, -3.85, 20.32], [-2.71, -5.48, 19.01], [-2.02, -8.47, 31.82], [-1.57, -6.82, 30.52], [-2.02, -8.47, 29.09], [-1.58, -6.86, 26.75], [-2.03, -8.51, 25.38], [-1.58, -6.86, 24.02], [-2.03, -8.44, 21.65], [-1.6, -6.8, 20.31], [-2.06, -8.57, 18.94], [-1.33, -11.4, 31.82], [-0.87, -9.75, 30.52], [-1.33, -11.4, 29.09], [-0.89, -9.79, 26.75], [-1.34, -11.44, 25.38], [-0.89, -9.79, 24.02], [-1.35, -11.4, 21.63], [-0.88, -9.77, 20.32], [-1.28, -11.41, 18.86], [-0.63, -14.33, 31.82], [-0.18, -12.68, 30.52], [-0.63, -14.33, 29.09], [-0.2, -12.72, 26.75], [-0.65, -14.37, 25.38], [-0.2, -12.72, 24.02], [-0.62, -14.32, 21.79], [-0.18, -12.67, 20.29], [-0.67, -14.42, 19.15], [6.3, -10.66, 31.82], [0.51, -15.6, 30.52], [6.3, -10.67, 29.09], [0.5, -15.65, 26.75], [6.29, -10.71, 25.38], [0.5, -15.65, 24.02], [6.31, -10.69, 21.63], [0.56, -15.63, 20.39], [6.3, -10.61, 18.86], [6.99, -13.59, 31.82], [7.45, -11.94, 30.52], [6.99, -13.6, 29.09], [7.43, -11.99, 26.75], [6.98, -13.64, 25.38], [7.43, -11.99, 24.02], [6.99, -13.59, 21.76], [7.47, -11.91, 20.26], [6.99, -13.57, 19.07], [-0.63, -3.34, 31.82], [-0.18, -1.69, 30.52], [-0.63, -3.34, 29.09], [-0.2, -1.73, 26.75], [-0.65, -3.38, 25.38], [-0.2, -1.73, 24.02], [-0.64, -3.35, 21.64], [-0.17, -1.67, 20.38], [-0.65, -3.29, 18.92], [2.14, -15.06, 31.82], [2.59, -13.41, 30.52], [2.14, -15.06, 29.09], [2.58, -13.45, 26.75], [2.13, -15.1, 25.38], [2.58, -13.45, 24.02], [2.15, -15.04, 21.7], [2.59, -13.37, 20.35], [2.14, -14.96, 18.95], [2.83, -17.99, 31.82], [3.29, -16.34, 30.52], [2.83, -17.99, 29.09], [3.27, -16.38, 26.75], [2.82, -18.03, 25.38], [3.27, -16.38, 24.02], [2.82, -18.0, 21.6], [3.25, -16.29, 20.32], [2.83, -17.86, 18.83], [-4.79, -7.74, 31.82], [-4.34, -6.08, 30.52], [-4.79, -7.74, 29.09], [-4.36, -6.13, 26.75], [-4.81, -7.78, 25.38], [-4.36, -6.13, 24.02], [-4.77, -7.73, 21.71], [-4.36, -6.04, 20.26], [-4.83, -7.7, 19.01]], "relaxed_positions_A": [[2.08, -11.73, 6.58], [-0.0, -9.97, 7.04], [2.08, -8.32, 7.03], [-0.01, -12.45, 8.31], [0.0, -10.01, 9.63], [2.08, -8.21, 9.8], [2.08, -12.97, 10.04], [2.08, -10.53, 11.35], [2.09, -8.11, 12.62], [2.02, -12.88, 12.77], [-0.04, -10.98, 13.09], [0.03, -8.5, 14.35], [1.87, -12.58, 15.42], [-0.28, -10.8, 15.79], [1.77, -9.27, 16.48], [-0.13, -13.2, 16.9], [-0.0, -5.14, 6.58], [-2.08, -3.38, 7.04], [-0.0, -1.72, 7.03], [-2.09, -5.86, 8.31], [-2.08, -3.42, 9.63], [0.0, -1.61, 9.8], [-0.0, -6.38, 10.04], [0.0, -3.94, 11.35], [0.01, -1.41, 12.57], [-0.01, -6.27, 12.72], [-2.11, -4.35, 13.06], [6.37, -15.14, 14.33], [-0.11, -5.85, 15.32], [-2.3, -4.26, 15.76], [-0.24, -2.63, 16.42], [-1.91, -6.76, 16.88], [6.24, -11.73, 6.58], [4.16, -9.97, 7.04], [-0.0, -14.91, 7.03], [4.15, -12.45, 8.31], [4.16, -10.01, 9.63], [0.0, -14.8, 9.8], [6.24, -12.97, 10.04], [6.24, -10.53, 11.35], [0.02, -14.7, 12.65], [6.18, -12.82, 12.87], [4.12, -11.04, 13.18], [4.23, -8.61, 14.34], [5.99, -12.76, 15.65], [3.81, -10.83, 16.03], [-0.42, -15.76, 16.56], [3.78, -13.72, 16.67], [-2.08, -11.73, 6.58], [2.08, -3.38, 7.04], [-2.08, -8.32, 7.03], [2.07, -5.86, 8.31], [2.08, -3.42, 9.63], [-2.08, -8.21, 9.8], [-2.08, -12.97, 10.04], [-2.08, -10.53, 11.35], [-2.07, -8.04, 12.56], [-2.1, -12.88, 12.8], [2.07, -4.46, 13.09], [-4.08, -8.64, 14.2], [-2.28, -12.71, 15.53], [1.88, -4.12, 15.98], [-2.25, -9.24, 16.33], [1.79, -6.73, 16.78], [-4.16, -5.14, 6.58], [2.08, -16.56, 7.04], [4.16, -14.91, 7.03], [2.07, -19.04, 8.31], [2.08, -16.6, 9.63], [4.16, -14.8, 9.8], [-4.16, -6.38, 10.04], [4.16, -17.12, 11.35], [4.18, -14.67, 12.63], [-4.17, -6.21, 12.84], [2.02, -17.6, 13.27], [2.23, -15.15, 14.42], [-4.07, -6.29, 15.53], [1.54, -17.36, 16.02], [3.85, -16.26, 16.56], [-6.22, -6.68, 16.82], [0.06, -6.29, 31.83], [0.52, -4.64, 30.53], [0.06, -6.29, 29.09], [0.5, -4.68, 26.76], [0.05, -6.34, 25.39], [0.5, -4.68, 24.03], [0.05, -6.26, 21.67], [0.51, -4.67, 20.25], [0.04, -6.35, 18.95], [0.76, -9.22, 31.83], [1.21, -7.57, 30.53], [0.76, -9.22, 29.09], [1.2, -7.61, 26.76], [0.74, -9.26, 25.39], [1.19, -7.61, 24.03], [0.73, -9.21, 21.65], [1.21, -7.56, 20.4], [0.81, -9.24, 18.94], [1.45, -12.15, 31.83], [1.9, -10.5, 30.53], [1.45, -12.15, 29.09], [1.89, -10.54, 26.76], [1.44, -12.19, 25.39], [1.89, -10.54, 24.03], [1.43, -12.11, 21.7], [1.9, -10.52, 20.29], [1.47, -12.21, 18.96], [2.14, -4.1, 31.83], [-3.64, -9.04, 30.53], [2.14, -4.1, 29.09], [-3.66, -9.08, 26.76], [2.13, -4.14, 25.39], [-3.66, -9.08, 24.03], [2.15, -4.09, 21.58], [-3.68, -9.06, 20.26], [2.11, -4.14, 18.82], [2.84, -7.03, 31.83], [3.29, -5.37, 30.53], [2.84, -7.03, 29.09], [3.28, -5.42, 26.76], [2.82, -7.07, 25.39], [3.27, -5.42, 24.03], [2.85, -6.97, 21.77], [3.32, -5.34, 20.24], [2.85, -7.05, 19.11], [3.53, -9.95, 31.83], [3.98, -8.3, 30.53], [3.53, -9.96, 29.09], [3.97, -8.35, 26.76], [3.52, -10.0, 25.39], [3.97, -8.35, 24.03], [3.51, -9.96, 21.6], [3.96, -8.3, 20.46], [3.54, -10.1, 18.83], [4.22, -12.88, 31.83], [4.68, -11.23, 30.53], [4.22, -12.89, 29.09], [4.66, -11.28, 26.76], [4.21, -12.93, 25.39], [4.66, -11.28, 24.03], [4.22, -12.83, 21.74], [4.72, -11.21, 20.29], [4.27, -12.89, 19.05], [4.92, -15.81, 31.83], [5.37, -14.16, 30.53], [4.92, -15.82, 29.09], [5.36, -14.21, 26.76], [4.9, -15.86, 25.39], [5.35, -14.21, 24.03], [4.91, -15.79, 21.67], [5.39, -14.12, 20.43], [4.89, -15.76, 18.95], [-2.71, -5.56, 31.83], [-2.26, -3.91, 30.53], [-2.71, -5.56, 29.09], [-2.27, -3.95, 26.76], [-2.72, -5.6, 25.39], [-2.27, -3.95, 24.03], [-2.73, -5.52, 21.72], [-2.27, -3.86, 20.34], [-2.72, -5.48, 19.03], [-2.02, -8.49, 31.83], [-1.56, -6.84, 30.53], [-2.02, -8.49, 29.09], [-1.58, -6.88, 26.76], [-2.03, -8.53, 25.39], [-1.58, -6.88, 24.03], [-2.02, -8.46, 21.63], [-1.59, -6.81, 20.32], [-2.05, -8.58, 18.92], [-1.32, -11.42, 31.83], [-0.87, -9.77, 30.53], [-1.32, -11.42, 29.09], [-0.88, -9.81, 26.76], [-1.34, -11.46, 25.39], [-0.89, -9.81, 24.03], [-1.33, -11.4, 21.63], [-0.88, -9.79, 20.3], [-1.25, -11.43, 18.87], [-0.63, -14.35, 31.83], [-0.18, -12.7, 30.53], [-0.63, -14.35, 29.09], [-0.19, -12.74, 26.76], [-0.64, -14.39, 25.39], [-0.19, -12.74, 24.03], [-0.59, -14.3, 21.73], [-0.18, -12.71, 20.28], [-0.7, -14.5, 19.08], [6.3, -10.69, 31.83], [0.52, -15.63, 30.53], [6.3, -10.69, 29.09], [0.5, -15.67, 26.76], [6.29, -10.73, 25.39], [0.5, -15.67, 24.03], [6.32, -10.66, 21.64], [0.57, -15.63, 20.37], [6.36, -10.65, 18.88], [7.0, -13.62, 31.83], [7.45, -11.97, 30.53], [7.0, -13.62, 29.09], [7.44, -12.01, 26.76], [6.98, -13.66, 25.39], [7.43, -12.01, 24.03], [7.03, -13.61, 21.74], [7.46, -11.96, 20.36], [7.01, -13.57, 19.06], [-0.63, -3.36, 31.83], [-0.18, -1.71, 30.53], [-0.63, -3.36, 29.09], [-0.19, -1.75, 26.76], [-0.64, -3.41, 25.39], [-0.19, -1.76, 24.03], [-0.62, -3.38, 21.65], [-0.16, -1.7, 20.4], [-0.63, -3.29, 18.95], [2.14, -15.08, 31.83], [2.6, -13.43, 30.53], [2.14, -15.08, 29.09], [2.58, -13.47, 26.76], [2.13, -15.12, 25.39], [2.58, -13.47, 24.03], [2.16, -15.04, 21.68], [2.61, -13.39, 20.37], [2.17, -14.99, 18.93], [2.84, -18.01, 31.83], [3.29, -16.36, 30.53], [2.84, -18.01, 29.09], [3.28, -16.4, 26.76], [2.82, -18.05, 25.39], [3.27, -16.4, 24.03], [2.84, -17.97, 21.62], [3.27, -16.32, 20.3], [2.82, -17.92, 18.86], [-4.79, -7.76, 31.83], [-4.34, -6.11, 30.53], [-4.79, -7.76, 29.09], [-4.35, -6.15, 26.76], [-4.8, -7.8, 25.39], [-4.35, -6.15, 24.03], [-4.73, -7.73, 21.69], [-4.35, -6.07, 20.3], [-4.84, -7.7, 18.98]], "largest_force_eV_per_A": 0.026}, "run_times": ["structure search with the learned potential PET-MAD and D3 (242 atoms): 438 s on 16 vCPUs (AMD EPYC).", "r²SCAN+rVV10 relaxation of a slab in our DFT code, 5 runs (80 to 242 atoms): 162 to 1,230 s each on 16 vCPUs (AMD EPYC, Intel Xeon).", "r²SCAN+rVV10 single point of a slab in our DFT code, 5 runs (80 to 242 atoms): 112 to 819 s each on 16 vCPUs (AMD EPYC, Intel Xeon)."]}